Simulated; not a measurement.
{"formula": "Ti2Ir5Ge", "space_group": "Pbam", "property": "Mössbauer parameters", "of": {"nucleus": "193Ir"}, "method": {"name": "r²SCAN", "program": "dft", "known_error": "These runs use's own PAW data, which differ from the ground state's."}, "notes": ["Spin–orbit coupling is left out, which can move the gradients at and beside Ir. In our tests it moved some heavy elements' by next to nothing, and Bi's in Bi₂Se₃ by over half."], "values": {"sites": {"Ir1": {"isomer_shift_mm_per_s": 0.25, "quadrupole_splitting_mm_per_s": 1.92, "Vzz_1e21_V_per_m2": 12.4, "asymmetry": 0.12, "Vzz_axis": "at 53° to its shortest bond (to Ti)"}, "Ir2": {"isomer_shift_mm_per_s": 0.04, "quadrupole_splitting_mm_per_s": 2.21, "Vzz_1e21_V_per_m2": 14.0, "asymmetry": 0.37, "Vzz_axis": "at 50° to its shortest bond (to Ge)"}, "Ir3": {"isomer_shift_mm_per_s": 0.44, "quadrupole_splitting_mm_per_s": -1.19, "Vzz_1e21_V_per_m2": -7.61, "asymmetry": 0.29, "Vzz_axis": "towards a neighbouring Ir"}}, "mean_isomer_shift_mm_per_s": 0.24}, "structure": {"cell": {"a": 5.427, "b": 10.73, "c": 3.932}, "sites": [["Ti", "4g", 0.1888, 0.1393, 0], ["Ir", "2b", 0, 0, 0.5], ["Ir", "4g", 0.1988, 0.3872, 0], ["Ir", "4h", 0.0527, 0.7496, 0.5], ["Ge", "2d", 0, 0.5, 0.5]], "relaxed_in": "r²SCAN", "starting_structure": "a calculated one from the Alexandria database"}, "ground_state": {"method": "r²SCAN", "program": "dft", "energy_above_hull_meV_per_atom": 0, "magnetic_order": "none"}, "notes_on_the_results": {"notes": ["The parameters are for atoms at rest. Velocities are for the γ ray of 73 keV. The splitting has the sign of eQVzz, for the ground level's tabulated quadrupole moment Q of +751 mb (Stone, IAEA, INDC(NDS)-0833, 2021). A site's number counts its element's sites in the structure's order.", "By Löwdin's projections in the DFT code, Ir1's d orbitals hold 8.03 electrons, and dxy + dx²−y² − (dxz + dyz)/2 − dz² is −0.15, with z along the axis of Vzz; Ir2's d orbitals hold 8.03 electrons, and dxy + dx²−y² − (dxz + dyz)/2 − dz² is −0.03, with z along the axis of Vzz; Ir3's d orbitals hold 7.98 electrons, and dxy + dx²−y² − (dxz + dyz)/2 − dz² is +0.02, with z along the axis of Vzz. These counts move charge from anions to cations, so they compare only between sites with like neighbours, and to about 0.03 electron. A positive imbalance makes Vzz more positive, but uneven p orbitals, which aren't counted, often outweigh it.", "The isomer shift is against Ir metal, from the density at the nucleus by a straight line that is fitted to the measured shifts of 7 sites. So few sites make the known error itself unsure, and five of them are complex ions, which we calculated in salts of our own choice."]}, "run_times": {"this_property": ["r²SCAN single point with electric field gradients (16 atoms, 800 k-points): 1.8 min on 4 vCPUs (Intel Xeon).", "r²SCAN single point with electric field gradients on a coarser k-mesh as a check (16 atoms, 420 k-points): 2.4 min on 4 vCPUs (Intel Xeon).", "r²SCAN single point (16 atoms, 420 k-points): 23 s on 16 vCPUs (AMD EPYC).", "Together these used 23 vCPU-minutes."]}}